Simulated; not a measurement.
{"formula": "Y2MgFe2", "space_group": "P4/mbm", "property": "plasma frequency and Fermi velocity", "method": {"name": "r²SCAN", "program": "The DFT code and BoltzTraP2 26.3.1", "known_error": "In our tests on 28 metals, its plasma frequencies missed the measured ones by 13% in the median and were mostly too high, most of all in the magnets Fe and FeSn, at 1.7 and 2.6 times the measured."}, "notes": ["BoltzTraP2 interpolated the bands from 252 irreducible k-points. The sums over the Fermi surface are at 300 K, without spin–orbit coupling. The plasma frequency is Drude's, unscreened. All electrons are taken to have one mean free path λ, which isn't calculated. Correlations that make electrons heavier are left out.", "These are the figures of the magnetic order that is given, and can change much with that order.", "The remaining notes are on the crystal's structure and ground state.", "r²SCAN puts the magnetic metals Cr, Fe and Co too low in energy beside many of their compounds, so one that has been made can seem unstable, most of all where that element is among its competing phases.", "r²SCAN can give a metal moments that are too large, or that the real one lacks, and can choose the wrong order."], "structure": {"cell": {"a": 7.419, "c": 3.981}, "sites": [["Y", "4g", 0.1741, 0.6741, 0], ["Mg", "2b", 0, 0, 0.5], ["Fe", "4h", 0.3875, 0.8875, 0.5]], "relaxed_in": "r²SCAN", "starting_structure": "a calculated one from the Alexandria database"}, "values": {"plasma_frequency_eV": 2.93, "rms_fermi_velocity_1e5_m_per_s": 3.67, "resistivity_times_mean_free_path_1e-16_ohm_m2": 24.2, "lowest_plasma_frequency_eV": 2.89, "highest_plasma_frequency_eV": 3.01, "resistivity_times_mean_free_path_along_best_axis_1e-16_ohm_m2": 21.4, "resistivity_times_mean_free_path_along_worst_axis_1e-16_ohm_m2": 25.8, "spin_polarisation_of_current_percent": 61}, "ground_state": {"method": "r²SCAN", "program": "dft", "energy_above_hull_meV_per_atom": 114, "magnetic_order": "ferromagnetic"}, "notes_on_the_results": {"notes": ["The plasma frequency is 2.89 eV in the ab plane and 3.01 along c, with a root mean square of 2.93.", "The resistivity times λ is 25.8 × 10⁻¹⁶ Ω m² in the ab plane and 21.4 along c, with a harmonic mean of 24.2.", "The mean plasma frequency is 2.63 eV for the majority spin and 1.29 eV for the minority spin, which add in squares. In these sums the two spins have 0.24 and 0.29 states per eV and atom, with root-mean-square velocities of 4.91 and 2.19 × 10⁵ m/s. With one relaxation time, the current's spin polarisation is 61%, in favour of the majority spin."]}, "run_times": {"this_property": ["r²SCAN single point with band energies, 5 runs (10 atoms, 400 k-points, spin-polarised): from 20 s (bands at 48 k-points) to 43 s (bands at 320 k-points) on 16 vCPUs (Intel Xeon), summing to 2.8 min.", "BoltzTraP2, band interpolation and Boltzmann transport, 3 runs (10 atoms): from 5 s (14 bands, 48 irreducible k-points) to 6 s (16 bands, 252 irreducible k-points) on 4 vCPUs (Intel Xeon), summing to 17 s.", "Together these used 46 vCPU-minutes."]}}